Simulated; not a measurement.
{"formula": "YScPdAg", "space_group": "F-43m", "property": "Bader charges", "method": {"name": "r²SCAN, with Bader's analysis of the density", "program": "our DFT code", "known_error": "In our tests on over 100 crystals, our DFT code's and VASP's mean charges of an element differed by 0.01 e in the median, and by about 0.3 e at most, in perchlorates, where our DFT code's match a calculation with all the electrons."}, "notes": ["A Bader charge is not an oxidation state: in a salt it's usually smaller, and in an alloy it also counts how the atoms share the space.", "Our own script averages the atoms' charges, and gives any maximum of the density on a bond between two like atoms of a non-metal or metalloid to those atoms.", "Electrons between the atoms, as in an electride, count as an atom's unless the density has a maximum there."], "structure": {"cell": {"a": 6.925}, "sites": [["Y", "4a", 0, 0, 0], ["Sc", "4b", 0.5, 0.5, 0.5], ["Pd", "4c", 0.25, 0.25, 0.25], ["Ag", "4d", 0.75, 0.75, 0.75]], "relaxed_in": "r²SCAN", "starting_structure": "a calculated one from the Alexandria database"}, "values": {"mean_charges_e": {"Y": 1.65, "Sc": 1.53, "Pd": -1.81, "Ag": -1.38}, "mean_basin_volumes_Å3": {"Y": 15.4, "Sc": 12.4, "Pd": 28.6, "Ag": 26.6}}, "ground_state": {"method": "r²SCAN", "program": "our DFT code", "energy_above_hull_meV_per_atom": 57, "magnetic_order": "none"}, "run_times": {"this_property": ["Our DFT code, r²SCAN single point with Bader charges (4 atoms, 14×14×14 k-mesh): 22 s on 4 vCPUs (Intel Xeon)."]}}